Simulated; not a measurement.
{"formula": "Li4FeSi2O7", "space_group": "Cc", "property": "relaxed structure and formation energy", "method": {"name": "r²SCAN+U (U = 2.5 eV on Fe)", "program": "dft", "known_error": "On oxides and halides with a U in our tests, it missed measured formation enthalpies by 0.03 eV per atom and volumes by 1% on average. Its competing phases and elements may have used any of our builds. Put on one zero, their energies agreed within 0.13 meV per atom in nine of ten, but about one magnetic run in fifty ended in another state."}, "notes": ["A learned potential took the relaxation's first steps, and DFT finished it. No distortion of lower symmetry was looked for, except any that an order of spins or orbitals brings, so the crystal may be unstable against one.", "The hull is built from a list of measured and predicted phases of these elements, in the same method. Most of those were relaxed by a learned potential and then loosely by DFT, which in a few left the potential's cell as it was.", "The energies of the metals with a U, and of O₂, F₂ and Cl₂, each have a shift that is fitted to measured formation enthalpies.", "A label such as Li1 counts that element's sites, in the structure's order.", "The formation energy is relative to bcc Li, Fe's fitted energy, diamond Si and O₂'s fitted energy.", "The relaxed crystal is itself among the listed phases, one from the Materials Project.", "In our tests on oxides, the gap in r²SCAN with a U missed measured ones by 0.5 eV on average, and was about as often too wide as too narrow.", "r²SCAN+U can choose the wrong magnetic order, or give one to a crystal that really has none."], "caution": "Some of these results are doubtful; see the notes after them.", "structure": {"cell": {"a": 13.196, "b": 5.407, "c": 7.989, "beta": 94.69}, "sites": [["Li", "4a", 0, 0.1476, 0], ["Li", "4a", 0.0697, 0.3224, 0.3537], ["Li", "4a", 0.1993, 0.3397, 0.0701], ["Li", "4a", 0.2735, 0.187, 0.4229], ["Fe", "4a", 0.4265, 0.1624, 0.1488], ["Si", "4a", 0.1407, 0.172, 0.7089], ["Si", "4a", 0.351, 0.3324, 0.7753], ["O", "4a", 0.0534, 0.3163, 0.8069], ["O", "4a", 0.1128, 0.1141, 0.1757], ["O", "4a", 0.1668, 0.3173, 0.5422], ["O", "4a", 0.2492, 0.1859, 0.8425], ["O", "4a", 0.3207, 0.3806, 0.2376], ["O", "4a", 0.3867, 0.1916, 0.6093], ["O", "4a", 0.4412, 0.3149, 0.9252]], "relaxed_in": "r²SCAN+U (U = 2.5 eV on Fe)", "before_relaxation": {"source": "a calculated one from the Materials Project", "space_group": "Cc", "cell": {"a": 13.383, "b": 5.477, "c": 8.137, "beta": 94.71}, "sites": [["Li", "4a", 0, 0.1456, 0], ["Li", "4a", 0.0698, 0.323, 0.3534], ["Li", "4a", 0.2001, 0.3397, 0.0711], ["Li", "4a", 0.2741, 0.1878, 0.4249], ["Fe", "4a", 0.4268, 0.1643, 0.1489], ["Si", "4a", 0.1408, 0.1715, 0.7086], ["Si", "4a", 0.351, 0.3305, 0.7755], ["O", "4a", 0.0535, 0.3136, 0.8061], ["O", "4a", 0.1131, 0.1139, 0.1753], ["O", "4a", 0.1665, 0.3177, 0.5436], ["O", "4a", 0.2489, 0.1853, 0.8414], ["O", "4a", 0.3217, 0.3823, 0.2398], ["O", "4a", 0.3866, 0.1905, 0.6106], ["O", "4a", 0.4404, 0.3103, 0.9249]]}}, "values": {"formation_energy_eV_per_atom": -2.613, "energy_above_hull_meV_per_atom": 13, "band_gap_eV": 3.15, "gap_is_direct": true, "least_direct_gap_eV": 3.15, "density_g_per_cm3": 2.94, "volume_Å3_per_atom": 10.14, "magnetic_order": "ferromagnetic", "kind_of_order_is_decided_in_this_method": false, "net_moment_μB_per_formula_unit": 4.0, "dimensions_of_bonding": 3, "is_polar": true, "nearest_neighbours_Å": {"Si–O": 1.61, "Li–O": 1.9, "Fe–O": 1.99}, "neighbours": {"Li1 and Li4": "4 O at 1.90 to 2.13 Å [LiO₄ tetrahedron, uneven bonds, angles 99 to 118°; more O from 2.81 Å]", "Li2": "4 O at 1.90 to 2.00 Å [LiO₄ tetrahedron, angles 103 to 118°]", "Li3": "5 O (4 at 1.91 to 2.15 and 1 at 2.74 Å) [distorted LiO₅ trigonal bipyramid]", "Fe": "4 O (1 at 1.99, 2 at 2.00 and 1 at 2.02 Å) [FeO₄ tetrahedron, angles 101 to 116°]", "Si1 and Si2": "4 O at 1.61 to 1.72 Å [SiO₄ tetrahedron, angles 105 to 113°]", "O1": "1 Si at 1.64 Å, 3 Li (1 at 1.97, 1 at 2.00 and 1 at 2.74 Å) and 1 Fe at 2.02 Å", "O2 and O3": "1 Si at 1.61 Å and 3 Li at 1.90 to 1.97 Å", "O4": "2 Si at 1.69 and 1.72 Å (118° apart) and 2 Li at 2.13 and 2.15 Å", "O5, O6 and O7": "1 Si at 1.62 to 1.63 Å, 2 Li at 1.96 to 2.03 Å and 1 Fe at 1.99 to 2.00 Å"}, "shortest_distances_of_other_pairs_Å": {"Li–Li": 2.8, "Si–Si": 2.91, "Li–Si": 2.95, "Fe–Si": 2.97, "Li–Fe": 3.02}, "lowest_mixture_of_other_formulas": [{"formula": "Li2FeSiO4", "space_group": "Pmn2_1", "share_of_atoms": 0.571, "formation_energy_eV_per_atom": -2.49}, {"formula": "Li2SiO3", "space_group": "Cmc2_1", "share_of_atoms": 0.429, "formation_energy_eV_per_atom": -2.808, "structure_is_from": "the Materials Project"}], "energy_above_that_mixture_meV_per_atom": 13}, "notes_on_the_results": {"notes": ["Another state ties with parallel spins, which are shown by convention.", "The lowest orders that were compared lie within 1 meV per magnetic atom of each other, so in this method the crystal would order only below about 10 K, if at all, unless other pairs of spins couple more strongly.", "Through its 4 to 5 O, each Li shares edges with 0 to 2 Li and 0 to 1 Si, and corners with 4 to 5 Li (Li–O–Li 95 to 110°), 2 to 3 Fe and 4 to 5 Si. Through its 4 O, Fe shares corners with 9 Li and 4 Si. Through its 4 O, Si1 shares an edge with 1 Li, and corners with 9 Li, 1 Fe and 1 Si (Si–O–Si 118°). Through its 4 O, Si2 shares corners with 8 Li, 3 Fe and 1 Si (Si–O–Si 118°).", "Another structure of this formula, one from the Materials Project in space group C2, lies 7 meV per atom above the crystal.", "The magnetic order is undecided, since the lowest states are too close to rank with confidence.", "Occupations of the d shells' natural orbitals, out of 1 for each spin, with U = 2.5 eV on Fe: Fe, majority 1.00 × 2, 0.99 × 3 and minority 0.99, 0.10, 0.08, 0.07, 0.05.", "The electrons with a U may settle in several states, and this is the lowest that a search found in this cell.", "The band gap is direct, at Γ. Both edges of the gap belong to the minority spin. The valence bands are as high at a point near k = (0, 0.17, 0), to within 0.01 eV. Here k is in the reciprocal axes of the conventional cell."]}, "run_times": {"relaxation_and_ground_state": ["The learned potential PET-OMat, first guess at the structure, which DFT may not use (28 atoms): 10 s on 4 vCPUs (Intel Xeon).", "r²SCAN+U single point, 6 runs (28 atoms, spin-polarised): from 21 s (24 k-points, light settings) to 3.3 min (192 k-points) on 4 vCPUs, summing to 6.0 min.", "r²SCAN+U single point (28 atoms, 162 k-points, spin-polarised): 4 s on one H100 GPU.", "r²SCAN+U single point (56 atoms, 96 k-points, spin-polarised): 2.9 min on 16 vCPUs (AMD EPYC).", "r²SCAN+U search for the lowest filling of the orbitals, 2 runs (28 atoms, 12 k-points, spin-polarised, light settings): 34 to 97 s each on 4 vCPUs.", "r²SCAN+U relaxation (28 atoms, 36 k-points, spin-polarised, 6 steps): 6 s on one H100 GPU.", "r²SCAN+U single point (28 atoms, 36 k-points, light settings): 16 s on 4 vCPUs (Intel Xeon).", "r²SCAN+U single point, 10 runs (spin-polarised, light settings): from 11 s (28 atoms, 36 k-points) to 22 s (28 atoms, 48 k-points) on 16 vCPUs, summing to 2.5 min.", "r²SCAN+U single point with band energies, 2 runs (28 atoms, 192 k-points, spin-polarised): 4 s (bands at 14 k-points) and 5 s (bands at 89 k-points) on one H100 GPU.", "Together these used 2.0 vCPU-hours and 20 s of an H100."]}}